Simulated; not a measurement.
{"formula": "BaAgPS4", "space_group": "I-4", "property": "dielectric response", "method": {"name": "r²SCAN perturbation theory for the field, and r²SCAN+rVV10 finite displacements for the vibrations, at 0 K", "program": "dft"}, "notes": ["The indices and the reflectance, at normal incidence, hold well below the gap and above the vibrations, and the polarisability is by Clausius and Mossotti's relation. A single permittivity is a mean over directions, and the single index and the reflectance follow from the mean electronic permittivity. The principal indices are listed lowest first, and the birefringence is their spread.", "Tensors have x along a and y in the plane of a and b, and a Born tensor is that of the atom at its site's listed position, with a row for each direction of the field.", "The listed frequencies are harmonic, at Γ and transverse, with each degenerate set given once, and a negative one is imaginary. Stability away from Γ wasn't calculated.", "The remaining notes are on the crystal's structure and ground state.", "r²SCAN+rVV10 puts Cu's and Ag's filled d levels too high, so such a compound's gap is typically 0.6 to 1.1 eV too narrow, and can close."], "structure": {"cell": {"a": 7.211, "c": 7.56}, "sites": [["Ag", "2a", 0, 0, 0], ["Ba", "2b", 0, 0, 0.5], ["P", "2c", 0, 0.5, 0.25], ["S", "8g", 0.1394, 0.295, 0.1162]], "relaxed_in": "r²SCAN+rVV10", "starting_structure": "a calculated one from the Alexandria database"}, "values": {"static_permittivity": null, "electronic_permittivity": 4.6, "ionic_permittivity": null, "refractive_index": 2.14, "principal_refractive_indices": [2.0, 2.213, 2.213], "birefringence": 0.213, "reflectance_below_the_gap": 0.133, "electronic_polarisability_Å3_per_formula_unit": 25.6, "static_permittivity_tensor": null, "electronic_permittivity_tensor": [[4.9, 0, 0], [0, 4.9, 0], [0, 0, 4.0]], "born_charges_e": [{"site": "Ag", "mean": 1.02, "tensor": [[1.2, 0.18, 0], [-0.18, 1.2, 0], [0, 0, 0.65]]}, {"site": "Ba", "mean": 2.67, "tensor": [[2.83, 0.19, 0], [-0.19, 2.83, 0], [0, 0, 2.36]]}, {"site": "P", "mean": 2.83, "tensor": [[3.14, 0.95, 0], [-0.95, 3.14, 0], [0, 0, 2.21]]}, {"site": "S", "mean": -1.63, "tensor": [[-1.85, -0.08, 0.55], [0.58, -1.74, -0.29], [0.67, -0.42, -1.3]]}], "infrared_active_frequencies_cm-1": [-44, 42, 53, 86, 162, 223, 299, 314, 496, 535], "permittivity_that_each_adds": null, "other_optical_frequencies_cm-1": [121, 223, 419], "highest_polar_longitudinal_frequency_cm-1": 564}, "ground_state": {"method": "r²SCAN+rVV10", "program": "dft", "energy_above_hull_meV_per_atom": 140, "magnetic_order": "none"}, "notes_on_the_results": {"notes": ["The static permittivity is too unsure to count as a result. A vibration at Γ is imaginary, at 44i cm⁻¹, so in r²SCAN+rVV10 the crystal would distort, unless zero-point motion or heat holds it. The ions' response holds only at a minimum. From the electrons and the real vibrations alone, the static permittivity would be 7.10 in the plane of a and b and 17.8 along c, with a mean of 10.7. That leaves out a polar vibration that came out imaginary or at zero, so a real crystal's value may be far higher for a field along that vibration's dipole.", "The lowest optical vibration's kinetic energy is 87% S, and the highest one's 62% P and 38% S."], "on_the_method": {"known_error": "In our tests against measurements, in r²SCAN, electronic permittivities under 5, in transition metals' compounds, were typically 10% off (4 crystals)."}}, "run_times": {"this_property": ["r²SCAN+rVV10 finite-difference Γ-point phonons with their ground state (7 atoms, 72 k-points): 46 s on 16 vCPUs (Intel Xeon).", "r²SCAN DFPT permittivity and Born charges with their ground state (7 atoms, 72 k-points, further k-points of its own for the field's response): 15 s on 16 vCPUs (Intel Xeon).", "Together these used 16 vCPU-minutes."]}}